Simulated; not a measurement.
{"formula": "ZnRhF5", "space_group": "C2/c", "property": "infrared spectrum", "method": {"name": "r²SCAN, from the harmonic vibrations at Γ and the Born charges", "program": "dft", "known_error": "In our tests of r²SCAN on 200 measured infrared and Raman lines of 41 crystals, half of the frequencies were within 1.6% and nine in ten within 7%, soft ones worst, but no intensity was compared with a measurement."}, "notes": ["By symmetry, the optical modes are 8Ag + 10Bg, seen in Raman spectra alone; and 10Au + 11Bu, seen in infrared spectra alone.", "Only a few kinds of bond are examined in naming a mode's motion, so it may also stretch others.", "The lines are at their harmonic, transverse frequencies. Stability away from Γ wasn't calculated. Intensities are areas, averaged over directions and for a mole of the formula as it's written. A relative one has the largest as 100, and is null where symmetry forbids the line. Brackets give the direction of the field that is absorbed. Only the main shares of the kinetic energy are given.", "The remaining notes are on the crystal's structure and ground state.", "In our tests on compounds of Rh, Ir, Pd, Pt or Au with oxygen or a halogen, the gap in r²SCAN was typically 30 to 50% narrower than HSE06's, which may itself be too wide."], "caution": "The crystal's structure or ground state is in some doubt; see the notes after the results.", "structure": {"cell": {"a": 8.333, "b": 6.293, "c": 7.351, "beta": 114.21}, "sites": [["Zn", "4e", 0, 0.4811, 0.25], ["Rh", "4a", 0, 0, 0], ["F", "4e", 0, 0.1179, 0.25], ["F", "8f", -0.035, 0.3059, 0.5337], ["F", "8f", 0.2482, 0.5662, 0.8546]], "relaxed_in": "r²SCAN", "starting_structure": "a calculated one from the Alexandria database"}, "values": {"infrared_active_lines": 21, "strongest_line_cm-1": 574, "its_intensity_km_per_mol": 578, "total_intensity_km_per_mol": 1861, "highest_polar_longitudinal_frequency_cm-1": 676, "lines": [{"frequency_cm-1": 32, "symmetry": "Bg", "relative_intensity": null, "raman_active": true, "kinetic_energy": "F 97%"}, {"frequency_cm-1": 59, "symmetry": "Bu (⊥ b)", "relative_intensity": 7, "raman_active": false, "kinetic_energy": "Zn 39%, F 37%, Rh 24%"}, {"frequency_cm-1": 68, "symmetry": "Bg", "relative_intensity": null, "raman_active": true, "kinetic_energy": "F 91%"}, {"frequency_cm-1": 101, "symmetry": "Bg", "relative_intensity": null, "raman_active": true, "kinetic_energy": "Zn 58%, F 42%"}, {"frequency_cm-1": 118, "symmetry": "Ag", "relative_intensity": null, "raman_active": true, "kinetic_energy": "F 94%"}, {"frequency_cm-1": 124, "symmetry": "Ag", "relative_intensity": null, "raman_active": true, "kinetic_energy": "F 100%"}, {"frequency_cm-1": 131, "symmetry": "Ag", "relative_intensity": null, "raman_active": true, "kinetic_energy": "Zn 85%"}, {"frequency_cm-1": 133, "symmetry": "Au (∥ b)", "relative_intensity": 6, "raman_active": false, "kinetic_energy": "F 68%, Rh 20%"}, {"frequency_cm-1": 138, "symmetry": "Bu (⊥ b)", "relative_intensity": 6, "raman_active": false, "kinetic_energy": "F 42%, Rh 29%, Zn 29%"}, {"frequency_cm-1": 160, "symmetry": "Au (∥ b)", "relative_intensity": 15, "raman_active": false, "kinetic_energy": "F 56%, Zn 32%"}, {"frequency_cm-1": 165, "symmetry": "Bu (⊥ b)", "relative_intensity": 0, "raman_active": false, "kinetic_energy": "F 95%"}, {"frequency_cm-1": 180, "symmetry": "Au (∥ b)", "relative_intensity": 3, "raman_active": false, "kinetic_energy": "F 74%, Zn 17%"}, {"frequency_cm-1": 191, "symmetry": "Bg", "relative_intensity": null, "raman_active": true, "kinetic_energy": "F 97%"}, {"frequency_cm-1": 198, "symmetry": "Au (∥ b)", "relative_intensity": 2, "raman_active": false, "kinetic_energy": "F 56%, Rh 41%"}, {"frequency_cm-1": 201, "symmetry": "Bg", "relative_intensity": null, "raman_active": true, "kinetic_energy": "F 61%, Zn 39%"}, {"frequency_cm-1": 209, "symmetry": "Bu (⊥ b)", "relative_intensity": 2, "raman_active": false, "kinetic_energy": "F 60%, Rh 27%"}, {"frequency_cm-1": 215, "symmetry": "Ag", "relative_intensity": null, "raman_active": true, "kinetic_energy": "F 98%"}, {"frequency_cm-1": 236, "symmetry": "Bu (⊥ b)", "relative_intensity": 9, "raman_active": false, "kinetic_energy": "F 62%, Zn 24%"}, {"frequency_cm-1": 243, "symmetry": "Ag", "relative_intensity": null, "raman_active": true, "kinetic_energy": "F 94%"}, {"frequency_cm-1": 247, "symmetry": "Bu (⊥ b)", "relative_intensity": 1, "raman_active": false, "kinetic_energy": "F 90%"}, {"frequency_cm-1": 262, "symmetry": "Au (∥ b)", "relative_intensity": 4, "raman_active": false, "kinetic_energy": "Rh 53%, F 46%"}, {"frequency_cm-1": 265, "symmetry": "Bg", "relative_intensity": null, "raman_active": true, "kinetic_energy": "Zn 53%, F 47%"}, {"frequency_cm-1": 280, "symmetry": "Bg", "relative_intensity": null, "raman_active": true, "kinetic_energy": "F 72%, Zn 28%"}, {"frequency_cm-1": 290, "symmetry": "Au (∥ b)", "relative_intensity": 0, "raman_active": false, "kinetic_energy": "F 64%, Rh 31%"}, {"frequency_cm-1": 315, "symmetry": "Bu (⊥ b)", "relative_intensity": 14, "raman_active": false, "kinetic_energy": "F 67%, Rh 30%"}, {"frequency_cm-1": 317, "symmetry": "Au (∥ b)", "relative_intensity": 0, "raman_active": false, "kinetic_energy": "F 73%, Rh 23%"}, {"frequency_cm-1": 343, "symmetry": "Bu (⊥ b)", "relative_intensity": 1, "raman_active": false, "kinetic_energy": "Rh 35%, F 34%, Zn 31%"}, {"frequency_cm-1": 349, "symmetry": "Ag", "relative_intensity": null, "raman_active": true, "kinetic_energy": "F 100%", "motion": "stretches Zn–F"}, {"frequency_cm-1": 449, "symmetry": "Au (∥ b)", "relative_intensity": 0, "raman_active": false, "kinetic_energy": "F 74%, Rh 25%", "motion": "stretches Zn–F and Rh–F"}, {"frequency_cm-1": 501, "symmetry": "Bu (⊥ b)", "relative_intensity": 15, "raman_active": false, "kinetic_energy": "F 76%, Rh 24%", "motion": "stretches Rh–F"}, {"frequency_cm-1": 516, "symmetry": "Au (∥ b)", "relative_intensity": 58, "raman_active": false, "kinetic_energy": "F 69%, Rh 31%", "motion": "stretches Rh–F"}, {"frequency_cm-1": 541, "symmetry": "Ag", "relative_intensity": null, "raman_active": true, "kinetic_energy": "F 99%", "motion": "stretches Rh–F and Zn–F"}, {"frequency_cm-1": 547, "symmetry": "Bg", "relative_intensity": null, "raman_active": true, "kinetic_energy": "F 99%", "motion": "stretches Rh–F and Zn–F"}, {"frequency_cm-1": 574, "symmetry": "Bu (⊥ b)", "relative_intensity": 100, "raman_active": false, "kinetic_energy": "F 83%", "motion": "stretches Rh–F and Zn–F"}, {"frequency_cm-1": 578, "symmetry": "Bu (⊥ b)", "relative_intensity": 59, "raman_active": false, "kinetic_energy": "F 84%, Rh 16%", "motion": "stretches Rh–F"}, {"frequency_cm-1": 594, "symmetry": "Au (∥ b)", "relative_intensity": 18, "raman_active": false, "kinetic_energy": "F 84%, Rh 16%", "motion": "stretches Rh–F"}, {"frequency_cm-1": 599, "symmetry": "Bg", "relative_intensity": null, "raman_active": true, "kinetic_energy": "F 98%", "motion": "stretches Rh–F"}, {"frequency_cm-1": 610, "symmetry": "Ag", "relative_intensity": null, "raman_active": true, "kinetic_energy": "F 100%", "motion": "stretches Rh–F and Zn–F"}, {"frequency_cm-1": 621, "symmetry": "Bg", "relative_intensity": null, "raman_active": true, "kinetic_energy": "F 95%", "motion": "stretches Rh–F and Zn–F"}]}, "ground_state": {"method": "r²SCAN", "program": "dft", "energy_above_hull_meV_per_atom": 71, "magnetic_order": "none"}, "notes_on_the_results": {"notes": ["The Born charges, as means over directions and each element's atoms, are 2.58 for Zn, 2.81 for Rh and −1.08 for F. A line's dipole needn't follow from the mean Born charges, since their principal values run from 2.14 to 3.22 for Rh and from −2.26 to −0.30 for F.", "The remaining notes are on the crystal's structure and ground state.", "The crystal's relaxation moved far from the starting structure."]}, "run_times": {"this_property": ["r²SCAN DFPT Γ-point phonons, permittivity and Born charges with their ground state (14 atoms, 147 k-points, further k-points of its own for the field's response): 86 s on 16 vCPUs (Intel Xeon)."]}}